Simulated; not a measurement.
{"formula": "Na2HfWO6", "space_group": "R-3", "property": "electric field gradients and quadrupole couplings", "method": {"name": "r²SCAN", "program": "dft", "known_error": "In our tests on 74 crystals, 83 quadrupole couplings of various elements lay typically 10% from the measured ones, and within 25% four times in five, though small ones can be far off."}, "notes": ["The gradients are for atoms at rest. Vzz is the tensor's principal value of largest size. A coupling is the size of eQVzz/h, for the isotope's tabulated quadrupole moment Q (Stone, IAEA, INDC(NDS)-0833, 2021).", "Spin–orbit coupling is left out, which can move the gradients at and beside Hf and W. In our tests it moved some heavy elements' by next to nothing, and Bi's in Bi₂Se₃ by over half.", "We haven't compared a gradient at W with measurement, so the known error doesn't cover it.", "The remaining notes are on the crystal's structure and ground state.", "The gap in r²SCAN is typically 20 to 30% too narrow, by our tests.", "With spin–orbit coupling a gap in r²SCAN is usually too narrow, so it needn't be nearer the real one than the gap without."], "values": {"sites": {"Na": {"Vzz_1e21_V_per_m2": 0.93, "asymmetry": 0.0, "Vzz_axis": "along c", "isotope": "23Na", "quadrupole_coupling_size_MHz": 2.34, "highest_NQR_line_MHz": 1.17}, "Hf": {"Vzz_1e21_V_per_m2": 2.92, "asymmetry": 0.0, "isotope": "177Hf", "quadrupole_coupling_size_MHz": 238, "highest_NQR_line_MHz": 51.0}, "W": {"Vzz_1e21_V_per_m2": 1.25, "asymmetry": 0.0}, "O": {"Vzz_1e21_V_per_m2": 1.74, "asymmetry": 0.34, "isotope": "17O", "quadrupole_coupling_size_MHz": 1.08, "highest_NQR_line_MHz": 0.317}}}, "structure": {"cell": {"a": 5.514, "c": 13.636}, "sites": [["Na", "6c", 0, 0, 0.2514], ["Hf", "3a", 0, 0, 0], ["W", "3b", 0, 0, 0.5], ["O", "18f", 0.0144, 0.4386, 0.2472]], "relaxed_in": "r²SCAN", "starting_structure": "a calculated one, made by putting other elements into a structure from the Materials Project or the Crystallography Open Database and relaxing it with the learned potential PET-OMat"}, "ground_state": {"method": "r²SCAN", "program": "dft", "energy_above_hull_meV_per_atom": 34, "magnetic_order": "none"}, "run_times": {"this_property": ["r²SCAN single point with electric field gradients (10 atoms, 7×7×7 k-mesh): 9 s on 4 vCPUs (AMD EPYC)."]}}